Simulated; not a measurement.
{"series": "The ions of OsX4, in the gas", "what_changes": "the ligand X", "about": "These values are gathered from the members' own records, and the series may have further members that aren't given here. A pair of members is compared in the methods that have both. The methods disagree on it if two put it in opposite orders, each by more than any stated margin, and it's otherwise too close to tell if one is within that margin. Signs are counted likewise. A percentage is null where the mean size is within the margin. Agreement between methods doesn't show that they're right.", "quantities": [{"quantity": "the vertical ionisation energy, in eV", "methods_and_checks": ["Single points in PySCF, in a triple-zeta basis with diffuse functions (quadruple zeta for CCSD(T)), on ωB97X-D3(BJ) structures, with a shared spin–orbit shift and, unless the value is vertical, zero-point energy. A member may never have been made. The check that follows covers only the members that are marked as within it. On 24 measured vertical ionisation energies of transition metals' compounds (d⁰ and d¹⁰ halides and oxides, metallocenes and two carbonyls), ωB97M-V is off by a mean of 0.22 eV (2.3%), which passes the limit of 5% that was set beforehand, as do its trends."], "members": [{"member": "OsH4 (X = H)", "ωB97M-V": 9.17, "PBE0-D3(BJ)": 9.12, "r²SCAN-D4": 9.11, "B2GP-PLYP-D3(BJ)": 9.19, "CCSD(T)": 9.2}, {"member": "OsMe4 (X = Me)", "ωB97M-V": 7.27, "PBE0-D3(BJ)": 7.14, "r²SCAN-D4": 7.03, "B2GP-PLYP-D3(BJ)": 7.22, "CCSD(T)": 7.32}, {"member": "OsF4 (X = F)", "note": "The methods disagree on the spin of OsF4: the triplet is lower in r²SCAN-D4, by up to 0.07 eV. The relaxed OsF4 is taken as the quintet in every method. CCSD(T) is unsure, since its triples move it by 0.80 eV for this value.", "ωB97M-V": 11.75, "PBE0-D3(BJ)": 11.55, "r²SCAN-D4": 11.04, "B2GP-PLYP-D3(BJ)": 11.43, "CCSD(T)": 11.66}, {"member": "OsCl4 (X = Cl)", "note": "The methods disagree on the spin of OsCl4: the singlet is lower in B2GP-PLYP-D3(BJ), by up to 0.04 eV. The relaxed OsCl4 is taken as the quintet in every method.", "ωB97M-V": 10.06, "PBE0-D3(BJ)": 9.79, "r²SCAN-D4": 9.46, "B2GP-PLYP-D3(BJ)": 9.67, "CCSD(T)": 9.82}, {"member": "OsBr4 (X = Br)", "note": "The methods disagree on the spin of OsBr4: the quintet is lower in PBE0-D3(BJ) and r²SCAN-D4, by up to 0.02 eV. The relaxed OsBr4 is taken as the singlet in every method.", "ωB97M-V": 8.93, "PBE0-D3(BJ)": 8.61, "r²SCAN-D4": 8.37, "B2GP-PLYP-D3(BJ)": 8.44, "CCSD(T)": 8.69}, {"member": "OsI4 (X = I)", "ωB97M-V": 8.24, "PBE0-D3(BJ)": 7.89, "r²SCAN-D4": 7.69, "B2GP-PLYP-D3(BJ)": 7.67, "CCSD(T)": 7.92}, {"member": "Os(OH)4 (X = OH, hydroxo)", "note": "The methods disagree on the spin of Os(OH)4: the singlet is lower in ωB97M-V, by up to 0.02 eV. The relaxed Os(OH)4 is taken as the triplet in every method. ωB97M-V is 0.39 eV from CCSD(T) for this value, so the main value is unsure. Its own record has more doubts.", "ωB97M-V": 9.17, "PBE0-D3(BJ)": 8.94, "r²SCAN-D4": 8.61, "B2GP-PLYP-D3(BJ)": 8.72, "CCSD(T)": 8.79}], "agreement": {"margin": 0.05, "all methods": {"on_each_member's_sign": {"agree": 7, "disagree": 0}, "on_each_pair's_order": {"agree": 20, "disagree": 0, "too_close_to_tell": 1}}, "PBE0-D3(BJ) against ωB97M-V": {"on_each_member's_sign": {"agree": 7, "disagree": 0}, "on_each_pair's_order": {"agree": 20, "disagree": 0, "too_close_to_tell": 1}, "mean_difference": -0.221, "mean_absolute_difference_as_percent_of_the_mean_size": 2.4, "mean_absolute_difference_in_changes_between_members_as_percent_of_their_mean_size": 7.8}, "r²SCAN-D4 against ωB97M-V": {"on_each_member's_sign": {"agree": 7, "disagree": 0}, "on_each_pair's_order": {"agree": 20, "disagree": 0, "too_close_to_tell": 1}, "mean_difference": -0.469, "mean_absolute_difference_as_percent_of_the_mean_size": 5.1, "mean_absolute_difference_in_changes_between_members_as_percent_of_their_mean_size": 15.5}, "B2GP-PLYP-D3(BJ) against ωB97M-V": {"on_each_member's_sign": {"agree": 7, "disagree": 0}, "on_each_pair's_order": {"agree": 20, "disagree": 0, "too_close_to_tell": 1}, "mean_difference": -0.321, "mean_absolute_difference_as_percent_of_the_mean_size": 3.5, "mean_absolute_difference_in_changes_between_members_as_percent_of_their_mean_size": 16.1}, "CCSD(T) against ωB97M-V": {"on_each_member's_sign": {"agree": 7, "disagree": 0}, "on_each_pair's_order": {"agree": 20, "disagree": 0, "too_close_to_tell": 1}, "mean_difference": -0.17, "mean_absolute_difference_as_percent_of_the_mean_size": 2.1, "mean_absolute_difference_in_changes_between_members_as_percent_of_their_mean_size": 12.4}}}, {"quantity": "the adiabatic ionisation energy, in eV", "methods_and_checks": ["Single points in PySCF, in a triple-zeta basis with diffuse functions (quadruple zeta for CCSD(T)), on ωB97X-D3(BJ) structures, with a shared spin–orbit shift and, unless the value is vertical, zero-point energy. A member may never have been made. Each ion has the lowest form that any start reached. Other isomers weren't searched for, and may lie lower. The check that follows covers only the members that are marked as within it. On 23 measured adiabatic ionisation energies of transition metals' compounds (small oxides, carbonyls, Cp compounds and three monofluorides), ωB97M-V is off by a mean of 0.22 eV (2.9%), which passes the limit of 5% that was set beforehand, as do its trends."], "members": [{"member": "OsH4 (X = H)", "ωB97M-V": 8.47, "PBE0-D3(BJ)": 8.45, "r²SCAN-D4": 8.56, "B2GP-PLYP-D3(BJ)": 8.43, "CCSD(T)": 8.45}, {"member": "OsMe4 (X = Me)", "ωB97M-V": 7.18, "PBE0-D3(BJ)": 7.04, "r²SCAN-D4": 6.94, "B2GP-PLYP-D3(BJ)": 7.13, "CCSD(T)": 7.24}, {"member": "OsF4 (X = F)", "note": "The methods disagree on the spin of OsF4: the triplet is lower in r²SCAN-D4, by up to 0.07 eV. The relaxed OsF4 is taken as the quintet in every method. The methods disagree on the spin of OsF4⁺: the doublet is lower in ωB97M-V, by up to 0.08 eV. The relaxed OsF4⁺ is taken as the quartet in every method.", "ωB97M-V": 11.33, "PBE0-D3(BJ)": 11.13, "r²SCAN-D4": 10.75, "B2GP-PLYP-D3(BJ)": 11.13, "CCSD(T)": 11.36}, {"member": "OsCl4 (X = Cl)", "note": "The methods disagree on the spin of OsCl4: the singlet is lower in B2GP-PLYP-D3(BJ), by up to 0.04 eV. The relaxed OsCl4 is taken as the quintet in every method.", "ωB97M-V": 9.13, "PBE0-D3(BJ)": 8.94, "r²SCAN-D4": 8.72, "B2GP-PLYP-D3(BJ)": 8.73, "CCSD(T)": 9.05}, {"member": "OsBr4 (X = Br)", "note": "The methods disagree on the spin of OsBr4: the quintet is lower in PBE0-D3(BJ) and r²SCAN-D4, by up to 0.02 eV. The relaxed OsBr4 is taken as the singlet in every method.", "ωB97M-V": 8.89, "PBE0-D3(BJ)": 8.58, "r²SCAN-D4": 8.37, "B2GP-PLYP-D3(BJ)": 8.46, "CCSD(T)": 8.72}, {"member": "OsI4 (X = I)", "note": "With the spin–orbit shift, which the relaxation lacks, the relaxed OsI4⁺ is 0.05 eV higher than at the neutral's structure, so it may not be the lowest form.", "ωB97M-V": 8.3, "PBE0-D3(BJ)": 7.96, "r²SCAN-D4": 7.79, "B2GP-PLYP-D3(BJ)": 7.77, "CCSD(T)": 8.04}, {"member": "Os(OH)4 (X = OH, hydroxo)", "note": "The methods disagree on the spin of Os(OH)4: the singlet is lower in ωB97M-V, by up to 0.02 eV. The relaxed Os(OH)4 is taken as the triplet in every method. The quintet of Os(OH)4 lies too close to its triplet to be sure of its spin.", "ωB97M-V": 8.26, "PBE0-D3(BJ)": 8.06, "r²SCAN-D4": 8.01, "B2GP-PLYP-D3(BJ)": 8.07, "CCSD(T)": 8.29}], "agreement": {"margin": 0.05, "all methods": {"on_each_member's_sign": {"agree": 7, "disagree": 0}, "on_each_pair's_order": {"agree": 19, "disagree": 1, "too_close_to_tell": 1}}, "PBE0-D3(BJ) against ωB97M-V": {"on_each_member's_sign": {"agree": 7, "disagree": 0}, "on_each_pair's_order": {"agree": 20, "disagree": 0, "too_close_to_tell": 1}, "mean_difference": -0.2, "mean_absolute_difference_as_percent_of_the_mean_size": 2.3, "mean_absolute_difference_in_changes_between_members_as_percent_of_their_mean_size": 8.9}, "r²SCAN-D4 against ωB97M-V": {"on_each_member's_sign": {"agree": 7, "disagree": 0}, "on_each_pair's_order": {"agree": 19, "disagree": 1, "too_close_to_tell": 1}, "mean_difference": -0.346, "mean_absolute_difference_as_percent_of_the_mean_size": 4.2, "mean_absolute_difference_in_changes_between_members_as_percent_of_their_mean_size": 19.1}, "B2GP-PLYP-D3(BJ) against ωB97M-V": {"on_each_member's_sign": {"agree": 7, "disagree": 0}, "on_each_pair's_order": {"agree": 19, "disagree": 0, "too_close_to_tell": 2}, "mean_difference": -0.263, "mean_absolute_difference_as_percent_of_the_mean_size": 3.0, "mean_absolute_difference_in_changes_between_members_as_percent_of_their_mean_size": 16.5}, "CCSD(T) against ωB97M-V": {"on_each_member's_sign": {"agree": 7, "disagree": 0}, "on_each_pair's_order": {"agree": 20, "disagree": 0, "too_close_to_tell": 1}, "mean_difference": -0.0586, "mean_absolute_difference_as_percent_of_the_mean_size": 1.1, "mean_absolute_difference_in_changes_between_members_as_percent_of_their_mean_size": 9.9}}}, {"quantity": "the adiabatic electron affinity, in eV", "methods_and_checks": ["Single points in PySCF, in a triple-zeta basis with diffuse functions (quadruple zeta for CCSD(T)), on ωB97X-D3(BJ) structures, with a shared spin–orbit shift and, unless the value is vertical, zero-point energy. A member may never have been made. Each ion has the lowest form that any start reached. Other isomers weren't searched for, and may lie lower. The check that follows covers only the members that are marked as within it. On 36 measured adiabatic electron affinities of transition metals' compounds (mostly oxides and carbonyls, with only two halides), ωB97M-V is off by a mean of 0.20 eV (9.8%), which passes the limit of 12% that was set beforehand, as do its trends."], "members": [{"member": "OsH4 (X = H)", "ωB97M-V": 1.16, "PBE0-D3(BJ)": 1.09, "r²SCAN-D4": 1.07, "B2GP-PLYP-D3(BJ)": 1.09, "CCSD(T)": 1.13}, {"member": "OsMe4 (X = Me)", "ωB97M-V": 0.32, "PBE0-D3(BJ)": 0.1, "r²SCAN-D4": 0.07, "B2GP-PLYP-D3(BJ)": 0.13, "CCSD(T)": 0.33}, {"member": "OsF4 (X = F)", "note": "The methods disagree on the spin of OsF4: the triplet is lower in r²SCAN-D4, by up to 0.07 eV. The relaxed OsF4 is taken as the quintet in every method.", "ωB97M-V": 4.09, "PBE0-D3(BJ)": 3.81, "r²SCAN-D4": 3.75, "B2GP-PLYP-D3(BJ)": 4.02, "CCSD(T)": 4.05}, {"member": "OsCl4 (X = Cl)", "note": "The methods disagree on the spin of OsCl4: the singlet is lower in B2GP-PLYP-D3(BJ), by up to 0.04 eV. The relaxed OsCl4 is taken as the quintet in every method.", "ωB97M-V": 4.21, "PBE0-D3(BJ)": 3.89, "r²SCAN-D4": 3.79, "B2GP-PLYP-D3(BJ)": 4.02, "CCSD(T)": 4.14}, {"member": "OsBr4 (X = Br)", "note": "The methods disagree on the spin of OsBr4: the quintet is lower in PBE0-D3(BJ) and r²SCAN-D4, by up to 0.02 eV. The relaxed OsBr4 is taken as the singlet in every method.", "ωB97M-V": 3.8, "PBE0-D3(BJ)": 3.51, "r²SCAN-D4": 3.4, "B2GP-PLYP-D3(BJ)": 3.35, "CCSD(T)": 3.69}, {"member": "OsI4 (X = I)", "ωB97M-V": 3.58, "PBE0-D3(BJ)": 3.21, "r²SCAN-D4": 3.04, "B2GP-PLYP-D3(BJ)": 2.83, "CCSD(T)": 3.27}, {"member": "Os(OH)4 (X = OH, hydroxo)", "note": "The methods disagree on the spin of Os(OH)4: the singlet is lower in ωB97M-V, by up to 0.02 eV. The relaxed Os(OH)4 is taken as the triplet in every method. The quintet of Os(OH)4 lies too close to its triplet to be sure of its spin.", "ωB97M-V": 2.5, "PBE0-D3(BJ)": 2.31, "r²SCAN-D4": 2.15, "B2GP-PLYP-D3(BJ)": 2.38, "CCSD(T)": 2.52}], "agreement": {"margin": 0.05, "all methods": {"on_each_member's_sign": {"agree": 7, "disagree": 0}, "on_each_pair's_order": {"agree": 20, "disagree": 0, "too_close_to_tell": 1}}, "PBE0-D3(BJ) against ωB97M-V": {"on_each_member's_sign": {"agree": 7, "disagree": 0}, "on_each_pair's_order": {"agree": 21, "disagree": 0}, "mean_difference": -0.249, "mean_absolute_difference_as_percent_of_the_mean_size": 8.9, "mean_absolute_difference_in_changes_between_members_as_percent_of_their_mean_size": 6.5}, "r²SCAN-D4 against ωB97M-V": {"on_each_member's_sign": {"agree": 7, "disagree": 0}, "on_each_pair's_order": {"agree": 20, "disagree": 0, "too_close_to_tell": 1}, "mean_difference": -0.341, "mean_absolute_difference_as_percent_of_the_mean_size": 12.2, "mean_absolute_difference_in_changes_between_members_as_percent_of_their_mean_size": 9.3}, "B2GP-PLYP-D3(BJ) against ωB97M-V": {"on_each_member's_sign": {"agree": 7, "disagree": 0}, "on_each_pair's_order": {"agree": 20, "disagree": 0, "too_close_to_tell": 1}, "mean_difference": -0.263, "mean_absolute_difference_as_percent_of_the_mean_size": 9.4, "mean_absolute_difference_in_changes_between_members_as_percent_of_their_mean_size": 15.2}, "CCSD(T) against ωB97M-V": {"on_each_member's_sign": {"agree": 7, "disagree": 0}, "on_each_pair's_order": {"agree": 21, "disagree": 0}, "mean_difference": -0.0757, "mean_absolute_difference_as_percent_of_the_mean_size": 3.0, "mean_absolute_difference_in_changes_between_members_as_percent_of_their_mean_size": 6.7}}}, {"quantity": "the peak of the total cross section for ionisation by electrons, in Å²", "methods_and_checks": ["The binary-encounter-Bethe (BEB) model, on PySCF's Hartree–Fock orbitals with its threshold moved to DFT's ionisation energy, or on G₀W₀'s levels from ωB97X-D3(BJ). Both have core potentials beyond Ne. On 1 measured peak cross section of a transition metal's compound, BEB on Hartree–Fock's levels is off by 0.30 Å² (2.0%), but that is too few to judge."], "members": [{"member": "OsH4 (X = H)", "BEB on Hartree–Fock's levels": 8.19, "BEB on G₀W₀'s levels": 8.86}, {"member": "OsMe4 (X = Me)", "BEB on Hartree–Fock's levels": 19.5, "BEB on G₀W₀'s levels": 22.0}, {"member": "OsF4 (X = F)", "note": "The methods disagree on the spin of OsF4: the triplet is lower in r²SCAN-D4, by up to 0.07 eV. The relaxed OsF4 is taken as the quintet in every method.", "BEB on Hartree–Fock's levels": 7.54, "BEB on G₀W₀'s levels": 9.53}, {"member": "OsCl4 (X = Cl)", "note": "The methods disagree on the spin of OsCl4: the singlet is lower in B2GP-PLYP-D3(BJ), by up to 0.04 eV. The relaxed OsCl4 is taken as the quintet in every method.", "BEB on Hartree–Fock's levels": 16.0, "BEB on G₀W₀'s levels": 19.0}, {"member": "OsBr4 (X = Br)", "note": "The methods disagree on the spin of OsBr4: the quintet is lower in PBE0-D3(BJ) and r²SCAN-D4, by up to 0.02 eV. The relaxed OsBr4 is taken as the singlet in every method.", "BEB on Hartree–Fock's levels": 20.0, "BEB on G₀W₀'s levels": 23.3}, {"member": "OsI4 (X = I)", "BEB on Hartree–Fock's levels": 25.3, "BEB on G₀W₀'s levels": 29.1}, {"member": "Os(OH)4 (X = OH, hydroxo)", "note": "The methods disagree on the spin of Os(OH)4: the singlet is lower in ωB97M-V, by up to 0.02 eV. The relaxed Os(OH)4 is taken as the triplet in every method. The quintet of Os(OH)4 lies too close to its triplet to be sure of its spin.", "BEB on Hartree–Fock's levels": 11.4, "BEB on G₀W₀'s levels": 14.2}], "agreement": {"BEB on G₀W₀'s levels against BEB on Hartree–Fock's levels": {"on_each_member's_sign": {"agree": 7, "disagree": 0}, "on_each_pair's_order": {"agree": 20, "disagree": 1}, "mean_difference": 2.58, "mean_absolute_difference_as_percent_of_the_mean_size": 16.7, "mean_absolute_difference_in_changes_between_members_as_percent_of_their_mean_size": 14.7}}}, {"quantity": "the mean static electronic polarisability, in Å³", "methods_and_checks": ["ωB97M-V without its VV10 term, in PySCF, with all electrons in x2c-TZVPPall and diffuse functions. The polarisability is the electronic part alone, from the dipole in small static fields. The check that follows covers only the members that are marked as within it. On 16 measured polarisabilities (of hydrides, halides, three metallocenes and OsO4), ωB97M-V is off by a mean of 0.31 Å³ (3.6%), which passes the limit of 6% that was set beforehand, as do its trends."], "members": [{"member": "OsH4 (X = H)", "ωB97M-V": 6.52}, {"member": "OsMe4 (X = Me)", "ωB97M-V": 14.9}, {"member": "OsF4 (X = F)", "note": "The methods disagree on the spin of OsF4: the triplet is lower in r²SCAN-D4, by up to 0.07 eV. The relaxed OsF4 is taken as the quintet in every method.", "ωB97M-V": 6.02}, {"member": "OsCl4 (X = Cl)", "note": "The methods disagree on the spin of OsCl4: the singlet is lower in B2GP-PLYP-D3(BJ), by up to 0.04 eV. The relaxed OsCl4 is taken as the quintet in every method.", "ωB97M-V": 15.5}, {"member": "OsBr4 (X = Br)", "note": "The methods disagree on the spin of OsBr4: the quintet is lower in PBE0-D3(BJ) and r²SCAN-D4, by up to 0.02 eV. The relaxed OsBr4 is taken as the singlet in every method.", "ωB97M-V": 20.7}, {"member": "OsI4 (X = I)", "ωB97M-V": 29.8}, {"member": "Os(OH)4 (X = OH, hydroxo)", "note": "The methods disagree on the spin of Os(OH)4: the singlet is lower in ωB97M-V, by up to 0.02 eV. The relaxed Os(OH)4 is taken as the triplet in every method. The quintet of Os(OH)4 lies too close to its triplet to be sure of its spin.", "ωB97M-V": 9.47}]}]}